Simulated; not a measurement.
{"formula": "NbNiRhIr", "space_group": "Pmmm", "property": "magnetic moments under pressure", "method": {"name": "r²SCAN, from cells of slightly less and more volume with the shape and atoms relaxed, at 0 K", "program": "dft", "known_error": "In our tests of r²SCAN on three strongly magnetic metals, the net moment's fall with pressure was within 12% of the measured one in two of them, but three times too small in YFe₂, and in 29 crystals whose d ln m/d ln V was 1 or more, another meta-GGA found no magnetic order in half, and typically differed by a factor of two in the rest."}, "notes": ["The values leave out spin–orbit coupling.", "The remaining notes are on the crystal's structure and ground state.", "r²SCAN can give a metal moments that are too large, or that the real one lacks, and can choose the wrong order."], "values": {"log_moment_slope_with_log_volume": 2.05, "hydrostatic_bulk_modulus_GPa": 271}, "structure": {"cell": {"a": 3.7, "b": 3.881, "c": 3.876}, "sites": [["Nb", "1a", 0, 0, 0], ["Ni", "1g", 0, 0.5, 0.5], ["Rh", "1f", 0.5, 0.5, 0], ["Ir", "1d", 0.5, 0, 0.5]], "relaxed_in": "r²SCAN", "starting_structure": "a calculated one from the Alexandria database"}, "ground_state": {"method": "r²SCAN", "program": "dft", "energy_above_hull_meV_per_atom": 27, "magnetic_order": "ferromagnetic"}, "notes_on_the_results": {"notes": ["With 2% less and more volume (steps of 0.02 in ln V), and the shape and atoms relaxed, in the same magnetic order, the pressure changes by +5.68 and −5.17 GPa, which is a bulk modulus of 271 GPa. Each 1% of volume changes a by 0.30%, b by 0.37% and c by 0.33%.", "The integral of the spin density's size, which is 0.28 μB per atom, changes by −4.23% when squeezed and by +3.96% when stretched, so d ln m/d ln V is 2.05. The net moment changes by −0.019 and +0.016 μB per formula unit."]}, "run_times": {"this_property": ["r²SCAN relaxation in a fixed cell, 6 runs (4 atoms, 3,744 k-points, spin-polarised, 1 step): 14 to 24 s each on 16 vCPUs (Intel Xeon), summing to 2.0 min."]}}